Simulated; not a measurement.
{"formula": "Sn5O2(PO4)2", "space_group": "P-1", "property": "Seebeck coefficient against doping and temperature", "of": {"carriers": "electrons"}, "method": {"name": "Boltzmann equation at a constant relaxation time, on r²SCAN's bands with spin–orbit coupling", "program": "The DFT code and BoltzTraP2 26.3.1", "known_error": "In our only tests with gaps over 1 eV in r²SCAN, on three oxides and TiCoSb, whose gaps reach 2.2 eV, it fell short of all 14 measured coefficients, typically by a third. Our checks add no k-points between the lines that a note describes, so a value can occasionally be off by several times what they show, above all where many bands cross near an edge, as in a supercell."}, "notes": ["Each mass is that of one parabolic band with as many electrons and the same conductivity or Seebeck coefficient.", "While one sign of carrier conducts, the coefficient depends on how the relaxation time changes with energy, and not on its length. The second set of values has scattering in proportion to the density of states, which in doped crystals missed measurements by more, nearly always falling short, and sometimes had the wrong sign.", "The highest power factor is sought among the dopings of 10¹⁷ to 10²¹ per cm³ that give the coefficient the carriers' own sign, and leave the Fermi level within 0.5 eV of the gap.", "Doping only moves the Fermi level in the static crystal's bands, which is crude at 10²¹ per cm³. Phonon drag and polarons are left out, and whether the crystal can be so doped or so heated isn't calculated.", "The remaining notes are on the crystal's structure and ground state.", "The gap in r²SCAN is typically 20 to 30% too narrow, by our tests."], "caution": "Some of these results are doubtful; see the notes after them.", "values": {"net_doping_per_cm3": [1e+18, 1e+19, 1e+20, 1e+21], "seebeck_coefficient_microvolt_per_K": {"300 K": [-508, -310, -117, -35], "600 K": [-581, -383, -191, -61], "900 K": [-640, -442, -248, -90]}, "seebeck_coefficient_with_scattering_by_density_of_states_microvolt_per_K": {"300 K": [-498, -300, -102, 73], "600 K": [-548, -349, -149, 36], "900 K": [-589, -391, -192, -6]}, "seebeck_coefficient_by_axis_microvolt_per_K": {"best conducting": {"300 K": [-511, -313, -120, -23], "600 K": [-579, -381, -187, -41], "900 K": [-628, -430, -235, -67]}, "second": {"300 K": [-504, -305, -112, -49], "600 K": [-582, -384, -194, -82], "900 K": [-651, -454, -262, -109]}, "third": {"300 K": [-509, -323, -306, null], "600 K": [null, null, null, null], "900 K": [null, null, null, null]}}, "conductivity_over_relaxation_time_1e18_per_ohm_m_s": {"300 K": [0.03, 0.3, 2.8, 13], "600 K": [0.024, 0.24, 2.2, 11], "900 K": [0.017, 0.17, 1.6, 9.2]}, "conductivity_over_relaxation_time_by_axis_1e18_per_ohm_m_s": {"best conducting": {"300 K": [0.054, 0.54, 5.2, 23], "600 K": [0.044, 0.44, 4.1, 18], "900 K": [0.03, 0.3, 2.8, 15]}, "second": {"300 K": [0.035, 0.35, 3.2, 15], "600 K": [0.028, 0.27, 2.5, 13], "900 K": [0.02, 0.2, 1.9, 12]}, "third": {"300 K": [9.8e-05, 0.00092, 0.0074, null], "600 K": [null, null, null, null], "900 K": [null, null, null, null]}}, "fermi_level_above_the_conduction_band_bottom_eV": {"300 K": [-0.1, -0.04, 0.05, 0.23], "600 K": [-0.25, -0.12, 0.01, 0.21], "900 K": [-0.43, -0.25, -0.06, 0.17]}, "conductivity_mass_in_electron_masses": {"300 K": [0.95, 0.95, 1.0, 2.2], "600 K": [1.2, 1.2, 1.3, 2.6], "900 K": [1.7, 1.7, 1.8, 3.1]}, "seebeck_mass_in_electron_masses": {"300 K": [1.1, 1.1, 0.94, 1.2], "600 K": [0.99, 0.98, 0.96, 1.0], "900 K": [1.0, 1.0, 1.0, 1.1]}, "highest_power_factor_over_relaxation_time_1e10_W_per_m_K2_s": {"300 K": 4.3, "600 K": 8.2, "900 K": 11}, "doping_at_that_power_factor_per_cm3": {"300 K": 5e+19, "600 K": 1e+20, "900 K": 3e+20}, "seebeck_coefficient_at_that_power_factor_microvolt_per_K": {"300 K": -173, "600 K": -171, "900 K": -178}, "gap_of_these_bands_eV": 3.01}, "structure": {"cell": {"a": 7.209, "b": 7.233, "c": 12.994, "alpha": 88.56, "beta": 86.54, "gamma": 61.73}, "sites": [["Sn", "2i", -0.0023, 0.3064, 0.3349], ["Sn", "2i", 0.062, 0.7664, 0.3684], ["Sn", "2i", 0.1964, 0.194, 0.8819], ["Sn", "2i", 0.325, 0.6928, 0.1249], ["Sn", "2i", 0.4432, 0.7828, 0.6414], ["P", "2i", 0.0617, 0.8029, 0.8954], ["P", "2i", 0.4768, 0.2385, 0.6223], ["O", "2i", 0.061, 0.7084, 0.212], ["O", "2i", 0.0792, 0.7089, 0.0062], ["O", "2i", 0.1112, 0.6266, 0.8172], ["O", "2i", 0.1154, 0.9093, 0.6494], ["O", "2i", 0.1673, 0.025, 0.1144], ["O", "2i", 0.2232, 0.8839, 0.8808], ["O", "2i", 0.3194, 0.4737, 0.6134], ["O", "2i", 0.3473, 0.7908, 0.3051], ["O", "2i", 0.3582, 0.1197, 0.6655], ["O", "2i", 0.4105, 0.8519, 0.4824]], "relaxed_in": "r²SCAN", "starting_structure": "a calculated one from the Materials Project"}, "ground_state": {"method": "r²SCAN", "program": "dft", "energy_above_hull_meV_per_atom": 0, "magnetic_order": "none"}, "notes_on_the_results": {"notes": ["The bands have a gap of 3.01 eV, against a gap of 3.03 eV without spin–orbit coupling.", "The sums count the calculated bands' states within 1.2 eV of the band edges, with BoltzTraP2's limit on the Fermi function's argument (fd._FD_XMAX) set to 60. For the second set, our script finds the mean squared velocity at each energy in bins of 0.005 meV, on up to eight randomly shifted k-meshes.", "BoltzTraP2 interpolated the bands from 302 k-points that symmetry leaves distinct, and misses further points near the edges by about 3 meV. The crystal's lattice planes lie up to 13.0 Å apart, so each k-point near a band edge was put on a line of 12 across the zone, at right angles to those planes. As a check, the sums were repeated with lines of half as many, and with a Fourier series that is smoother from one line to the next, each time with other random shifts. That changes the given tables of Seebeck coefficients and conductivities by 4% or less, with a coefficient's size taken as at least 86 μV/K and at most 500. Any that it changes by over 5%, or doesn't give, is null, as is an axis's coefficient wherever its conductivity is. So is any mass or power factor that rests on one, or itself changes by over 10%, or whose best doping isn't settled.", "The values without an axis are for grains of all orientations side by side. In so low a symmetry the axes are the conductivity's principal ones, which are found anew at each doping and temperature. It can conduct under 5% as well along the third as it does at best, so the coefficient there is of little use."]}, "run_times": {"this_property": ["r²SCAN+SOC single point with band energies, 2 runs (34 atoms, 18 k-points): 53 s (bands at 38 k-points) and 2.4 min (bands at 107 k-points) on 16 vCPUs (AMD EPYC).", "r²SCAN+SOC single point with band energies, 2 runs (34 atoms, 18 k-points): 2.1 min (bands at 97 k-points) and 2.4 min (bands at 98 k-points) on 16 vCPUs (Intel Xeon).", "BoltzTraP2, band interpolation and Boltzmann transport, 3 runs (34 atoms, 12 bands): from 6 s (152 irreducible k-points) to 10 s (302 irreducible k-points) on 4 vCPUs (AMD EPYC), summing to 24 s.", "Together these used 2.1 vCPU-hours."]}}